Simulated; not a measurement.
{"formula": "PtVS4", "space_group": "P1", "property": "refractive index and optical absorption", "method": {"name": "r²SCAN+rVV10 by independent particles, moved to HSE06's gap, without excitons, local fields, phonons or spin–orbit coupling", "program": "dft", "known_error": "We have no test on magnets, and in our tests on 54 other crystals with direct gaps over 1.2 eV, it missed the refractive index measured below the gap by 3% on average."}, "notes": ["HSE06 can open a false gap in a magnetic chalcogenide, pnictide or intermetallic compound of V, Cr, Fe, Co or Ni that is really a metal, or make a real gap far too wide: in one of our tests three times the measured one.", "The onsets share the error of HSE06's gap. In our tests on 44 magnetic insulators of 3d metals, HSE06 missed the measured gap, mostly an edge of absorption, by 0.7 eV on average, and was usually too wide.", "The remaining notes are on the crystal's structure and ground state.", "Without a U, the gap in r²SCAN+rVV10 of a compound with moments on an open d shell can be several times too narrow.", "r²SCAN+rVV10 can choose the wrong magnetic order, or give one to a crystal that really has none."], "caution": "Some of these results are doubtful; see the notes after them.", "values": {"refractive_index_at_long_wavelengths": 3.48, "electronic_permittivity": 12.1, "refractive_index_at_589_nm": 3.94, "refractive_index_at_589_nm_by_polarisation": {"at 17° from c": 3.24, "nearly perpendicular to the bc plane": 3.86, "at 8° from b": 4.65}, "birefringence_at_long_wavelengths": 0.856, "birefringence_at_589_nm": 1.414, "abbe_number": null, "onset_of_direct_absorption_at_1_per_μm_eV": 1.16, "onset_above_band_gap_eV": 0.03, "onset_of_direct_absorption_at_10_per_μm_eV": 1.82, "direct_absorption_at_589_nm_per_μm": 22, "efficiency_of_an_ideal_solar_cell_0.5_μm_thick_by_direct_absorption_percent": 32.0}, "structure": {"cell": {"a": 3.425, "b": 5.812, "c": 6.084, "alpha": 99.03, "beta": 105.39, "gamma": 92.63}, "sites": [["Pt", "1a", 0, 0, 0], ["V", "1a", 0.4147, 0.4601, 0.0148], ["S", "1a", 0.0854, 0.37, 0.2649], ["S", "1a", 0.3919, 0.1149, 0.7592], ["S", "1a", 0.5953, 0.8617, 0.2221], ["S", "1a", 0.8592, 0.6146, 0.787]], "relaxed_in": "r²SCAN+rVV10", "starting_structure": "a calculated one from the Alexandria database"}, "ground_state": {"method": "r²SCAN+rVV10", "program": "dft", "energy_above_hull_meV_per_atom": 73, "magnetic_order": "antiferromagnetic", "kind_of_order_is_decided_in_this_method": false}, "notes_on_the_results": {"notes": ["Every transition is moved up by 0.77 eV, which makes the least direct gap 1.16 eV, as in HSE06. The band gap in HSE06 is 1.13 eV, and without phonons nothing is absorbed between the two.", "The transition across r²SCAN+rVV10's least direct gap is weak: its Kane energy 2|p|²/m is 0.14 eV, as a mean over polarisations. No transition at that point up to 3.0 eV higher has a mean Kane energy of 1 eV.", "Some polarisation reaches 1 per μm at 1.16 eV, and at 1.26 eV all of them do, a spread of 0.11 eV. The first polarisation lies at 26° from a and the last at 40° from b, 88° apart.", "Up to 8 eV, the mean ε₂, smoothed by 0.1 eV, has peaks of 3.5 at 1.3 eV and 13 at 4.2 eV.", "Light of 589 nm lies above the direct gap, so the index there is the real part of a complex one, which we haven't tested and which can change fast with the wavelength. The mean index doesn't rise from 656 nm to 486, where it is 4.18 and 3.81, so it has no Abbe number.", "Sunlight (AM1.5G) offers 43.5 mA/cm² above the band gap of 1.13 eV, of which a film 500 nm thick on a mirror, with no reflection at its front, absorbs 41.6. With only the radiative loss of a perfect absorber with that gap, a film's efficiency would be 32.0%. That is as uncertain as the absorption near the edge.", "The shift exceeds the gap that it corrects, so the strength of the absorption near the edge is uncertain. Where that absorption is strong, the index is uncertain too, even at long wavelengths. In a magnet one shift for all transitions is crude, and those within an ion's own shell, which colour many such crystals, are missing. Local fields would lower the index and the absorption most for light polarised perpendicular to its layers. In our tests on four layered semiconductors, that index less the one within the layers was 0.2 to 0.6 too high, so a large birefringence may be half the real one, and a small one many times too small or of the wrong sign. If p, d or f levels of Pt form a band edge, spin–orbit coupling mixes them, which can brighten a weak or forbidden transition, though not one that parity forbids, and can shrink the spread between polarisations.", "The remaining notes are on the crystal's structure and ground state.", "The magnetic order is undecided, since the lowest states are too close to rank with confidence.", "The gap depends on the order: in r²SCAN+rVV10 and on the same k-points, another state, with a net moment of 1.0 μB per formula unit, has a gap that is 0.19 eV narrower."]}, "run_times": {"this_property": ["HSE06 single point with band energies (12 atoms, 36 k-points, bands at 6 k-points, spin-polarised): 43 s on 16 vCPUs (AMD EPYC).", "r²SCAN+rVV10 single point with independent-particle optics (12 atoms, 165 k-points, 121 bands, k·p interpolation between the k-points, spin-polarised): 94 s on 16 vCPUs (AMD EPYC).", "r²SCAN+rVV10 single point with independent-particle optics (12 atoms, 165 k-points, 1 k-point for the optics, 35 empty bands, spin-polarised): 2.2 min on 16 vCPUs (AMD EPYC).", "Together these used 71 vCPU-minutes."]}}